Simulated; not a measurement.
{"formula": "KBaUO4", "space_group": "I4mm", "property": "magnetic ground state among collinear orders", "method": {"name": "r²SCAN+U (U = 1 eV on uranium)", "program": "dft", "known_error": "On oxides and halides of Ce and uranium we have tested it on only two measured magnets, which are too few to give its error."}, "notes": ["The moments are spins alone, and a site's is that within a sphere whose radius is about 0.4 of its atom's shortest bond.", "A label such as O1 counts that element's sites, in the structure's order.", "The values with spin–orbit coupling rest on a further run, with no atom moved and the spins started along c. All the others leave it out. A small change in an actinide's spin doesn't show that the coupling matters little.", "The moments on uranium are the spins alone, without the orbital moment, which opposes the spin and is usually as large or larger. The real moments on uranium, and their order, may be quite different, or they may vanish.", "In our tests on UO₂, CeO₂ and CeF₃, the gap in r²SCAN+U was about 1 to 3 eV too narrow (against the measured gaps in Chen and Kaltsoyannis, J. Phys. Chem. C 126, 11426, 2022; Lukens et al., Chemical Science, 2023; and Itoh et al., Journal of Luminescence, 2009).", "With spin–orbit coupling a gap in r²SCAN+U is usually too narrow, so it needn't be nearer the real one than the gap without."], "caution": "Some of these results are doubtful; see the notes after them.", "structure": {"cell": {"a": 4.391, "c": 13.302}, "sites": [["K", "2a", 0, 0, 0], ["Ba", "2a", 0, 0, 0.2983], ["U", "2a", 0, 0, 0.645], ["O", "2a", 0, 0, 0.4913], ["O", "2a", 0, 0, 0.801], ["O", "4b", 0, 0.5, 0.1559]], "relaxed_in": "r²SCAN+U (U = 1 eV on uranium)", "starting_structure": "a calculated one from the Alexandria database"}, "values": {"magnetic_order": "antiferromagnetic", "kind_of_order_is_decided_in_this_method": true, "net_moment_μB_per_formula_unit": 0.0, "site_moments_μB": {"U": [0.86, -0.86], "O1": [0.04, -0.04], "O2": [0.04, -0.04]}, "with_spin_orbit": {"sizes_of_spin_moments_μB": {"U": 0.81}}, "without_it_on_the_same_k_points": {"sizes_of_spin_moments_μB": {"U": 0.86}}, "list_of_orders": [{"order": "the ground state's order (spins opposed in all of the U–U pairs at 4.39 Å and half at 7.34 Å)", "energy_meV_per_magnetic_atom": -5.6}, {"order": "spins opposed in half of the U–U pairs at 4.39 Å and half at 7.34 Å", "energy_meV_per_magnetic_atom": -2.7}, {"order": "spins opposed in none of the U–U pairs at 4.39 Å and all at 7.34 Å", "energy_meV_per_magnetic_atom": 0.0}, {"order": "parallel spins", "energy_meV_per_magnetic_atom": 0}]}, "ground_state": {"method": "r²SCAN+U", "program": "dft", "energy_above_hull_meV_per_atom": 0}, "notes_on_the_results": {"notes": ["By their coarse meshes of k-points, the list's energies can be several meV off.", "Spins are opposed in all of the U–U pairs at 4.39 Å and in none at 6.21 Å. The spins form alternating (110) layers, 3.1 Å apart. The pairs that O bridges at over 140° are U–O–U at 4.39 Å (172°), all opposed.", "This is the lowest state found from five collinear starts. The list's distances and energies, per U, are from rougher runs with fewer k-points, on the structure relaxed from parallel spins. With the full k-points, and relaxed only where that promised a gain, this state lies 5.5 meV per U below parallel spins. Relaxing this order promised next to no gain, so its structure is the one to which the parallel start relaxed. The list leaves out the state without moments, which lies at +858.", "The electrons with a U may settle in several states, and this is the lowest that a search found in this cell."]}}